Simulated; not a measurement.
{"formula": "MgScGaS4", "space_group": "Imma", "property": "band gap", "method": {"name": "HSE06, without phonons or spin–orbit coupling, but for the values that name the coupling", "program": "dft", "known_error": "In our tests on 150 semiconductors to which it gave 1 to 4 eV, HSE06 missed the measured gap by 0.3 eV on average, and was up to about 1 eV too narrow in ionic ones."}, "caution": "The crystal's structure or ground state is in some doubt; see the notes after the results.", "values": {"band_gap_eV": 1.4, "gap_type": "direct", "valence_top_at": "Γ", "conduction_bottom_at": "Γ", "least_direct_gap_eV": 1.4, "band_gap_with_spin_orbit_eV": 1.38}, "structure": {"cell": {"a": 7.339, "b": 7.366, "c": 10.43}, "sites": [["Mg", "4c", 0.25, 0.25, 0.25], ["Sc", "4a", 0, 0, 0], ["Ga", "4e", 0, 0.25, 0.6327], ["S", "8h", 0, 0.008, 0.2456], ["S", "8i", 0.2459, 0.25, 0.0011]], "relaxed_in": "r²SCAN", "starting_structure": "a calculated one from the Alexandria database"}, "ground_state": {"method": "r²SCAN", "program": "dft", "energy_above_hull_meV_per_atom": 37, "band_gap_eV": 0.8, "magnetic_order": "none"}, "notes_on_the_results": {"notes": ["The gap with spin–orbit coupling is HSE06's, less the 0.02 eV that the coupling takes from the gap in r²SCAN on this structure.", "The remaining notes are on the crystal's structure and ground state.", "The crystal lies 37 meV per atom above another structure of this formula, one from OQMD in space group Pnma."]}, "run_times": {"this_property": ["HSE06 single point (14 atoms, 4×4×4 k-mesh): 18 s on 16 vCPUs (AMD EPYC).", "r²SCAN+SOC single point with band energies (14 atoms, 72 k-points, with a search for the band edges over many further k-points): 16 s on 16 vCPUs (AMD EPYC).", "Together these used 9.1 vCPU-minutes.", "Of these, the runs added for a study of the band edges with spin–orbit coupling (methods run: r²SCAN+SOC) used 4.3 vCPU-minutes.", "A calculation may also rest on runs that weren't added for it."]}}